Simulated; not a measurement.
{"formula": "La3NbO7", "space_group": "Cmcm", "property": "Bader charges", "method": {"name": "r²SCAN, with Bader's analysis of the density", "program": "our DFT code", "known_error": "In our tests on over 100 crystals, our DFT code's and VASP's mean charges of an element differed by 0.01 e in the median, and by about 0.3 e at most, in perchlorates, where our DFT code's match a calculation with all the electrons."}, "notes": ["Sites are numbered by element in the order of the structure's list, and are given only where an element's atoms differ by 0.05 e or more.", "A Bader charge is not an oxidation state: in a salt it's usually smaller, and in an alloy it also counts how the atoms share the space.", "Our own script averages the atoms' charges, and gives any maximum of the density on a bond between two like atoms of a non-metal or metalloid to those atoms.", "The remaining notes are on the crystal's structure and ground state.", "A measured crystal that otherwise matches it is reported with a distortion to a lower symmetry, which the calculated one lacks.", "In a wide-gap oxide of Ti, V, Nb, Ta, Mo or W, the gap in r²SCAN is typically 0 to 15% below the measured edge of absorption, by our tests."], "structure": {"cell": {"a": 11.194, "b": 7.56, "c": 7.785}, "sites": [["La", "4a", 0, 0, 0], ["La", "8g", 0.2257, 0.3004, 0.25], ["Nb", "4b", 0, 0.5, 0], ["O", "4c", 0, 0.435, 0.25], ["O", "8g", 0.1301, 0.0254, 0.25], ["O", "16h", 0.1244, 0.3149, 0.534]], "relaxed_in": "r²SCAN", "starting_structure": "a calculated one from the Materials Project"}, "values": {"mean_charges_e": {"La": 2.16, "Nb": 2.86, "O": -1.33}, "charges_of_unlike_sites_e": {"O1": -1.3, "O2": -1.37, "O3": -1.32}, "mean_basin_volumes_Å3": {"La": 18.4, "Nb": 8.9, "O": 14.4}}, "ground_state": {"method": "r²SCAN", "program": "our DFT code", "energy_above_hull_meV_per_atom": 0, "magnetic_order": "none"}, "run_times": {"this_property": ["Our DFT code, r²SCAN single point with Bader charges (22 atoms, 128 k-points): 40 s on 4 vCPUs (Intel Xeon)."]}}